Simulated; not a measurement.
{"formula": "Ag4SiSe4", "space_group": "Cm", "property": "electric field gradients and quadrupole couplings", "method": {"name": "r²SCAN", "program": "dft", "known_error": "In our tests on 74 crystals, 83 quadrupole couplings of various elements lay typically 10% from the measured ones, and within 25% four times in five, though small ones can be far off."}, "notes": ["The gradients are for atoms at rest. Vzz is the tensor's principal value of largest size. A site's number counts its element's sites in the structure's order.", "The remaining notes are on the crystal's structure and ground state.", "r²SCAN puts Cu's and Ag's filled d levels too high, so such a compound's gap is typically 0.6 to 1.1 eV too narrow, and can close."], "structure": {"cell": {"a": 9.113, "b": 9.029, "c": 6.656, "beta": 131.39}, "sites": [["Ag", "2a", 0, 0, 0], ["Ag", "2a", 0.2468, 0, 0.5721], ["Ag", "4b", 0.3015, 0.2133, 0.3019], ["Si", "2a", 0.5915, 0, 0.2852], ["Se", "2a", 0.5701, 0, 0.6115], ["Se", "2a", 0.9228, 0, 0.5276], ["Se", "4b", 0.4251, 0.2002, 0.0069]], "relaxed_in": "r²SCAN", "starting_structure": "a calculated one from the Alexandria database"}, "values": {"sites": {"Ag1": {"Vzz_1e21_V_per_m2": 5.23, "asymmetry": 0.26, "Vzz_axis": "at 86° to its shortest bond (to Se)"}, "Ag2": {"Vzz_1e21_V_per_m2": -2.1, "asymmetry": 0.58, "Vzz_axis": "at 41° to its shortest bond (to Se)"}, "Ag3": {"Vzz_1e21_V_per_m2": -3.66, "asymmetry": 0.39, "Vzz_axis": "at 18° to its shortest bond (to Se)"}, "Si": {"Vzz_1e21_V_per_m2": -0.99, "asymmetry": 0.45}, "Se1": {"Vzz_1e21_V_per_m2": -22.2, "asymmetry": 0.71}, "Se2": {"Vzz_1e21_V_per_m2": 22.4, "asymmetry": 0.12}, "Se3": {"Vzz_1e21_V_per_m2": -20.2, "asymmetry": 0.77}}}, "ground_state": {"method": "r²SCAN", "program": "dft", "energy_above_hull_meV_per_atom": 76, "magnetic_order": "none"}, "notes_on_the_results": {"notes": ["By Löwdin's projections, Ag1's d orbitals hold 9.89 electrons, and dxy + dx²−y² − (dxz + dyz)/2 − dz² is 0.00, with z along the axis of Vzz; Ag2's d orbitals hold 9.89 electrons, and dxy + dx²−y² − (dxz + dyz)/2 − dz² is +0.02, with z along the axis of Vzz; Ag3's d orbitals hold 9.89 electrons, and dxy + dx²−y² − (dxz + dyz)/2 − dz² is +0.04, with z along the axis of Vzz. These counts move charge from anions to cations, so they compare only between sites with like neighbours, and to about 0.03 electron. A positive imbalance makes Vzz more positive, but uneven p orbitals, which aren't counted, often outweigh it."]}, "run_times": {"this_property": ["r²SCAN single point with electric field gradients (9 atoms, 192 k-points): 27 s on 4 vCPUs (AMD EPYC).", "r²SCAN single point (9 atoms, 192 k-points): 42 s on 4 vCPUs (AMD EPYC).", "Together these used 4.6 vCPU-minutes."]}}